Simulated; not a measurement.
{"formula": "BaSnF4", "space_group": "Amm2", "property": "band gap", "method": {"name": "HSE06, without phonons or spin–orbit coupling, but for the values that name the coupling", "program": "dft"}, "notes": ["The change that spin–orbit coupling makes to the gap is from HSE06 made self-consistent with it.", "Coordinates of k are in the reciprocal axes of the conventional cell."], "caution": "The crystal's structure or ground state is in some doubt; see the notes after the results.", "structure": {"cell": {"a": 5.755, "b": 6.34, "c": 6.282}, "sites": [["Ba", "2a", 0, 0, 0], ["Sn", "2b", 0.5, 0, 0.4591], ["F", "8f", 0.2573, 0.2108, 0.2873]], "relaxed_in": "r²SCAN", "starting_structure": "a calculated one from the Alexandria database"}, "values": {"band_gap_eV": 4.27, "gap_type": "indirect", "valence_top_at": "zone-boundary point k = (0.5, 1, 0)", "conduction_bottom_at": "zone-boundary point k = (0.5, 0, 0)", "least_direct_gap_eV": 5.45, "least_direct_gap_at": "zone-boundary point k = (0, 0.5, 0.5)", "band_gap_with_spin_orbit_eV": 4.25, "least_direct_gap_with_spin_orbit_eV": 5.43}, "ground_state": {"method": "r²SCAN", "program": "dft", "energy_above_hull_meV_per_atom": 79, "band_gap_eV": 3.51, "band_gap_with_spin_orbit_eV": 3.5, "magnetic_order": "none"}, "notes_on_the_results": {"notes": ["The remaining notes are on the crystal's structure and ground state.", "The crystal lies 79 meV per atom above another structure of this formula, one from the Materials Project in space group P4/nmm."], "on_the_method": {"known_error": "In our tests on ten ionic halides to which it gave 4 to 6 eV, HSE06 was 1.1 to 2.6 eV narrower than the measured band gap."}}, "run_times": {"this_property": ["HSE06 single point with band energies (6 atoms, 54 k-points, bands at 5 k-points): 10 s on 16 vCPUs (AMD EPYC).", "HSE06 single point (6 atoms, 32 k-points): 7 s on 16 vCPUs (AMD EPYC).", "HSE06+SOC single point (6 atoms, 32 k-points): 24 s on 16 vCPUs (AMD EPYC).", "Together these used 11 vCPU-minutes."]}}